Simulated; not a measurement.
{"formula": "Cr2FeB2", "space_group": "P4/mbm", "property": "altermagnetism and spin splitting", "method": {"name": "r²SCAN", "program": "dft", "known_error": "Its classing of a given order agreed with a second analysis for all 137 antiferromagnets in our tests, so it is as sure as the calculated order and structure."}, "notes": ["In the calculated order, spins are opposed in all of the Fe–Fe pairs at 2.90 Å and in none at 3.89 Å. The real crystal's pattern can be another.", "The remaining notes are on the crystal's structure and ground state.", "r²SCAN puts the magnetic metals Cr, Fe and Co too low in energy beside many of their compounds, so one that has been made can seem unstable, most of all where that element is among its competing phases.", "r²SCAN can give a metal moments that are too large, or that the real one lacks, and can choose the wrong order."], "caution": "Some of these results are doubtful; see the notes after them.", "structure": {"cell": {"a": 5.508, "c": 2.896}, "sites": [["Cr", "4g", 0.1743, 0.6743, 0], ["Fe", "2b", 0, 0, 0.5], ["B", "4h", 0.3855, 0.8855, 0.5]], "relaxed_in": "r²SCAN", "starting_structure": "a calculated one from the Alexandria database"}, "values": {"is_altermagnet": false, "largest_spin_moment_within_a_sphere_μB": 2.4, "best_other_order_less_best_altermagnet_meV_per_magnetic_atom": null}, "ground_state": {"method": "r²SCAN", "program": "dft", "energy_above_hull_meV_per_atom": 26, "magnetic_order": "antiferromagnetic"}, "notes_on_the_results": {"notes": ["It isn't an altermagnet, since a translation takes one spin's atoms to the other's, which makes the two spins' bands the same at every k-point. Of the orders that were searched, the best altermagnet lies within 4 meV per Fe of it, which is too close to rank. That compares the best order of each sort on the structure and k-points of the search's rougher runs, and so leaves out what each gains by relaxing.", "The remaining notes are on the crystal's structure and ground state.", "Against the structure on which the magnetic orders were first compared, the lowest one's relaxation strains the crystal by up to 1.2%."]}}